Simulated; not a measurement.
{"material": "amorphous Ge₈P₇Se₅₄S₃₁", "nominal_atomic_percent": {"Ge": 8.0, "P": 7.0, "S": 31.0, "Se": 54.0}, "how_its_cells_were_made": "A learned potential (a NEP) cooled 6 melts of about 100 atoms (starting temperature 1200 K) at 0.7 K/ps, under 0.3 GPa, and another, PET-MAD, annealed them. VASP, in r²SCAN+rVV10 without spin, then relaxed each glass's atoms and volume at 0 K. The melts were cooled under a load, which was chosen to bring six trial glasses near their measured densities. So fast a quench leaves more disorder than a real glass has, and the composition may really crystallise or unmix.", "cell": "Number 3 of 6. One cell's values scatter about the glass's.", "atoms_in_the_cell": {"Ge": 8, "P": 6, "S": 31, "Se": 54}, "structure": {"method": "A learned potential's quench, last relaxed in r²SCAN+rVV10 by our DFT code.", "cubic_cell_side_angstrom": 14.34, "positions_angstrom": {"Ge": [[0.8, 5.49, 8.69], [1.89, 13.51, 10.19], [7.73, 14.09, 11.62], [5.15, 2.18, 5.76], [4.69, 12.66, 12.22], [9.8, 0.34, 14.03], [8.81, 6.95, 4.39], [5.64, 7.28, 3.76]], "P": [[10.4, 8.91, 8.96], [3.44, 3.47, 8.3], [13.55, 8.23, 9.62], [14.24, 4.83, 2.96], [6.31, 1.13, 2.52], [0.49, 13.15, 6.98]], "S": [[13.77, 3.47, 11.89], [9.44, 7.91, 10.31], [0.69, 13.96, 3.79], [5.62, 1.48, 7.91], [12.48, 11.45, 0.66], [5.43, 3.21, 9.0], [0.45, 0.48, 5.61], [5.23, 13.91, 3.42], [11.9, 2.7, 11.54], [13.56, 14.05, 8.46], [9.07, 9.17, 7.35], [13.86, 6.31, 10.39], [9.82, 1.72, 2.64], [2.25, 1.31, 10.75], [10.77, 13.64, 12.25], [12.73, 11.56, 2.68], [4.44, 7.71, 12.03], [12.4, 7.23, 4.55], [2.42, 7.29, 2.6], [6.98, 7.59, 5.49], [9.06, 3.24, 8.19], [4.47, 8.08, 7.75], [7.94, 1.27, 13.26], [2.68, 11.94, 11.54], [1.04, 8.77, 8.76], [13.6, 5.63, 4.85], [0.69, 1.07, 13.92], [12.92, 9.41, 11.07], [14.03, 2.89, 2.9], [14.05, 12.94, 10.12], [6.02, 5.13, 3.28]], "Se": [[13.57, 6.21, 1.3], [12.86, 13.71, 3.2], [10.25, 5.94, 5.92], [0.8, 7.31, 7.08], [9.33, 4.9, 13.18], [9.86, 12.33, 8.0], [10.45, 4.36, 11.21], [9.69, 8.96, 3.37], [9.81, 13.92, 3.19], [3.73, 0.54, 4.74], [7.62, 10.09, 3.11], [0.09, 11.76, 13.98], [8.11, 11.83, 12.36], [4.51, 2.23, 1.57], [6.34, 12.8, 6.87], [2.67, 10.73, 1.97], [4.79, 5.66, 0.51], [12.16, 3.57, 7.92], [2.64, 1.27, 12.93], [3.44, 7.67, 4.54], [7.07, 2.21, 4.36], [5.7, 3.55, 0.01], [6.09, 10.85, 11.64], [5.93, 6.57, 10.75], [11.63, 2.89, 5.74], [0.18, 3.31, 8.08], [3.98, 4.2, 6.12], [5.29, 10.95, 5.87], [5.51, 0.14, 10.9], [8.84, 1.22, 7.31], [11.26, 6.69, 1.62], [1.34, 9.88, 0.24], [14.23, 3.15, 14.03], [3.88, 10.18, 7.63], [6.4, 8.52, 1.86], [7.52, 12.06, 8.7], [8.21, 4.83, 6.95], [9.01, 12.95, 1.16], [10.4, 6.9, 13.8], [2.58, 13.39, 7.92], [8.15, 5.37, 2.68], [11.21, 11.0, 9.59], [4.78, 11.09, 1.02], [12.17, 8.0, 7.84], [11.21, 1.82, 0.91], [14.34, 11.31, 6.18], [2.11, 5.09, 2.5], [3.35, 6.12, 13.01], [9.95, 10.76, 6.13], [6.33, 8.05, 9.03], [10.96, 0.72, 6.22], [3.02, 5.36, 9.48], [4.74, 13.28, 0.16], [9.8, 0.24, 10.45]]}}, "density": {"method": "The volume that VASP's r²SCAN+rVV10 gave after the learned potential's quench.", "known_error": "It was about 4% under the measured density in 32 chalcogenide glasses and films.", "g_per_cm3": 3.39}, "thermal_conductivity": {"method": "Calculated by the harmonic theory of Allen and Feldman, in r²SCAN+rVV10 without spin, by our plane-wave PAW DFT code. That relaxed the cell's atoms again at its volume, to 0.003 eV/Å, and found its force constants by perturbation theory, at 300 eV and Γ. They were interpolated to 4×4×4 wavevectors, with the long-ranged forces of the Born charges. A mode's diffusivity sums its couplings to the others by the heat flux, and we gave that sum's delta function a Gaussian's standard deviation of 0.47 meV, which is four spacings of the lower half of the modes. The modes have Bose–Einstein statistics, and the structure is frozen at every temperature. Anharmonicity, the long free paths of sound waves, any electrons' heat and a film's interfaces are left out.", "known_error": "It usually reads low, and it failed its check on changes. For about 35 chalcogenide glasses and films at room temperature, it gave a median of about 0.75 of the measured value, and 0.6 to 1.15 for eight in ten. Most bulk selenides read about 0.7, as did Ge₂Sb₂Te₅, the best-measured film, while one laboratory's films and two Te-rich glasses mostly read high. It followed the changes among bulk Ge–Ga–Se glasses, but among like tellurides it did worse than assuming none. Other temperatures are unchecked, and many such glasses soften or crystallise below 600 K.", "at_300_k_w_per_m_k": 0.115, "along_x_y_and_z_at_300_k_w_per_m_k": [0.141, 0.0928, 0.112], "by_temperature_w_per_m_k": {"100 K": 0.106, "150 K": 0.111, "200 K": 0.113, "250 K": 0.115, "300 K": 0.115, "400 K": 0.116, "500 K": 0.116, "600 K": 0.117}}, "dielectric_response": {"method": "Perturbation theory in r²SCAN+rVV10 by our DFT code, on one shifted k-point, with the ions' part from the harmonic modes at Γ. One soft mode can dominate that part in a cell.", "known_error": "These weren't checked against measurements, and defect levels in a quenched cell's gap can inflate them. In 99 chalcogenide cells the electronic constant was a median 6% above that of a method in VASP, and the static one 9%.", "electronic_dielectric_constant": 5.94, "static_dielectric_constant": 8.99, "mean_born_charges_e": {"Ge": 2.3, "P": 1.98, "S": -0.72, "Se": -0.15}}, "run_times": ["r²SCAN+rVV10 relaxation, perturbation theory with a field and Allen–Feldman sums in our DFT code (99 atoms): 988 s on 16 vCPUs (AMD EPYC)."]}